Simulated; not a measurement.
{"formula": "BiW2O2Cl8", "space_group": "P-1", "property": "Bader charges", "method": {"name": "r²SCAN+U+rVV10 (U = 3 eV on W), with Bader's analysis of the density", "program": "our DFT code", "known_error": "In our tests on over 100 crystals, our DFT code's and VASP's mean charges of an element differed by 0.01 e in the median, and by about 0.3 e at most, in perchlorates, where our DFT code's match a calculation with all the electrons."}, "notes": ["Sites are numbered by element in the order of the structure's list, and are given only where an element's atoms differ by 0.05 e or more.", "A Bader charge is not an oxidation state: in a salt it's usually smaller, and in an alloy it also counts how the atoms share the space.", "Our own script averages the atoms' charges, and gives any maximum of the density on a bond between two like atoms of a non-metal or metalloid to those atoms.", "The values leave out spin–orbit coupling.", "The remaining notes are on the crystal's structure and ground state.", "The magnetic orders were compared without spin–orbit coupling, which is strong on W, and can change which is lowest.", "r²SCAN+U+rVV10 can choose the wrong magnetic order, or give one to a crystal that really has none."], "caution": "The crystal's structure or ground state is in some doubt; see the notes after the results.", "values": {"mean_charges_e": {"Bi": 1.73, "W": 2.46, "O": -1.13, "Cl": -0.55}, "charges_of_unlike_sites_e": {"W1": 2.56, "W2": 2.35}, "mean_basin_volumes_Å3": {"Bi": 20.7, "W": 11.7, "O": 13.9, "Cl": 29.6}}, "structure": {"cell": {"a": 7.562, "b": 8.22, "c": 10.463, "alpha": 94.67, "beta": 79.5, "gamma": 88.83}, "sites": [["Bi", "2i", 0.1363, 0.3235, 0.0741], ["W", "2i", 0.2163, 0.8864, 0.6425], ["W", "2i", 0.2847, 0.1008, 0.3565], ["O", "2i", 0.0248, 0.1031, 0.3681], ["O", "2i", 0.4617, 0.8941, 0.6359], ["Cl", "2i", 0.0924, 0.6406, 0.1043], ["Cl", "2i", 0.1524, 0.9667, 0.8672], ["Cl", "2i", 0.2051, 0.6119, 0.6877], ["Cl", "2i", 0.2248, 0.1827, 0.592], ["Cl", "2i", 0.2884, 0.3817, 0.2988], ["Cl", "2i", 0.2817, 0.8102, 0.4049], ["Cl", "2i", 0.3316, 0.0188, 0.1341], ["Cl", "2i", 0.4006, 0.347, 0.9037]], "relaxed_in": "r²SCAN+U+rVV10 (U = 3 eV on W)", "starting_structure": "a calculated one from the Alexandria database"}, "ground_state": {"method": "r²SCAN+U+rVV10", "program": "our DFT code", "energy_above_hull_meV_per_atom": 22, "magnetic_order": "antiferromagnetic"}, "notes_on_the_results": {"notes": ["The basins leave out 3% of the cell, where the density is under 0.001 electrons per bohr³.", "The remaining notes are on the crystal's structure and ground state.", "A U works against bonds between atoms of Mo or W, and favours moments in their place. In this crystal, atoms of Mo or W have moments, and their polyhedra share edges or faces. Not all such neighbours really bond. But if these do, their moments, their couplings and the gap may be false, and a form with shorter bonds may be more stable. An oxide may also seem much more stable than it is: of 36 with such moments, the U lowered the energy above the hull in 28, and by over 100 meV per atom in 11.", "The gap in r²SCAN+U+rVV10 may be too narrow, but a U on Mo or W can also open a gap in a crystal that is really a metal."]}, "run_times": {"this_property": ["Our DFT code, r²SCAN+U+rVV10 single point with Bader charges (26 atoms, 72 k-points, spin-polarised): 3.5 min on 16 vCPUs (Intel Xeon)."]}}